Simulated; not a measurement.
{"formula": "LiAl3", "space_group": "Pm-3m", "property": "relaxed structure and ground state", "method": {"name": "optB86b-vdW", "program": "VASP 6.6.1", "in_general": "The crystal is relaxed with density functional theory in VASP, a plane-wave PAW code, using optB86b-vdW, a nonlocal van der Waals functional, with spin. DFT starts from a learned potential's guess (PET-MAD or PET-OMat) where that lies near the starting structure, and from the starting structure too where the guess goes far. A few collinear magnetic orders are tried wherever a moment survives, and the relaxation keeps the starting symmetry unless such an order lowers it. All this is at 0 K, for perfectly ordered crystals, without zero-point energy, spin–orbit coupling or a Hubbard U. VASP gives the energies, forces and stresses, and our own optimiser moves the atoms and the cell, with the stress corrected for the finite cutoff."}, "structure": {"cell": {"a": 4.019}, "sites": [["Li", "1a", 0, 0, 0], ["Al", "3c", 0, 0.5, 0.5]], "relaxed_in": "optB86b-vdW", "starting_structure": "a calculated one from the Materials Project", "before_relaxation": {"space_group": "Pm-3m", "cell": {"a": 3.996}, "sites": [["Li", "1a", 0, 0, 0], ["Al", "3c", 0, 0.5, 0.5]]}}, "values": {"volume_Å3_per_atom": 16.23, "density_g_per_cm3": 2.25, "formation_energy_eV_per_atom": -0.113, "band_gap_eV": 0.0, "magnetic_order": "none"}, "notes_on_the_results": {"notes": ["Relaxed LiAl₃: space group Pm-3m, 4 atoms in the primitive cell, 16.23 Å³ per atom, 2.25 g/cm³", "Neighbours: Li has 12 Al at 2.84 Å [cuboctahedron]. Al has 4 Li at 2.84 Å and 8 Al at 2.84 Å [cuboctahedron].", "Formation energy: −0.113 eV per atom, from bcc Li (space group Im-3m) and fcc Al (space group Fm-3m).", "Magnetism: no moments survive from a start with parallel spins.", "Band gap (optB86b-vdW): none, so it is a metal. The density of states at the Fermi level, averaged over about 0.1 eV, is 0.33 per eV per atom."]}, "run_times": {"this_calculation": ["VASP, optB86b-vdW single point (4 atoms, 5×5×5 k-mesh, spin-polarised, light settings): 10 s on 16 vCPUs (AMD EPYC).", "The learned potential PET-OMat, finite-difference Hessian to precondition DFT's relaxation, 2 runs (4 atoms): 8 to 14 s each on 4 vCPUs (AMD EPYC).", "VASP, optB86b-vdW relaxation, 2 runs (4 atoms, 3 steps): 18 s (500 k-points) and 28 s (13×13×13 k-mesh) on 16 vCPUs (AMD EPYC).", "VASP, optB86b-vdW single point with band energies (4 atoms, 686 k-points, bands at 100 k-points): 26 s on 16 vCPUs (Intel Xeon).", "Together these used 23 vCPU-minutes."]}}